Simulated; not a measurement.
{"film": "amorphous In–Ga–Zn oxide (In:Ga:Zn = 10:1:1)", "defect": "one H in an oxygen vacancy", "method": "Plane-wave PAW DFT in VASP 6.6.1, with the potentials In_d, Ga_d_GW, Zn, O and H, at 450 eV, in a periodic amorphous cell of about 72 metal atoms, made self-consistent at the one k-point (¼, ¼, ¼). Each run begins with a rough one in PBEsol, which in a charged cell gives a BRMIX warning, as it starts from neutral atoms. Every run is a single point at a structure that r²SCAN relaxed in our DFT code, in a cell that a learned potential had quenched. A defect's structure is a minimum from a search about one site. It needn't be the lowest there, nor its charge the stable one. The cell has one defect for about 100 O, and a uniform background cancels any charge. Its O are matched to the perfect film's by the least movement, which also names any vacant site, and a distance from the defect is from the nearest of that site and its H. r²SCAN and LAK are meta-GGAs, and HSE06 is a screened hybrid. A shift is a core electron's binding energy, as XPS sees it, less its element's mean in the perfect cell. An initial-state shift has no hole, and is that of the depth of r²SCAN's 1s level, for the metals too. A shift with the hole comes from the cost in total energy of taking an electron from one atom's O 1s, In 3d, Ga 2p or Zn 2p shell and out of the cell, while the valence electrons relax, without spin, and the atoms and the other core electrons are held. That cost less the 1s level's depth is set against its mean over eight O, or two atoms of that metal, drawn at random from the perfect cell, and the difference is added to the initial-state shift. A defect's cell is aligned with the perfect one on the levels of the half of the atoms that lie furthest from the defect. The atoms described are any hydroxyl's O, the nearest metal to any H on metal and, where electrons are trapped, the nearby metal or pair of metals whose spheres gain most s electrons in r²SCAN. Beside an H, those must also match the metals that hold the electrons in our DFT code. If that leaves no O or no metal, the most changed one is added, which is that within 4 Å whose 1s level the defect moves most, up or down. In, Ga and Zn count as bonded to O within 2.65, 2.35 and 2.5 Å, and to H within 2.45, 2.2 and 2.25, and H to O within 1.3.", "film's_making": "The film is modelled by 7 cubic, periodic and stoichiometric cells of 177 atoms, with no surface and no hydrogen of their own. A learned potential cooled each from a melt, at 30 K/ps from 1,900 to 700 K, at no pressure. Most compositions were cooled more slowly, but those like this one then tend to crystallise. 1 more of this film's cells was dropped for beginning to crystallise. r²SCAN relaxed the cells to zero pressure, though a cube keeps a shear stress of about 1 GPa, and aged them: it put a vacancy (neutral, and +2) or a proton at each O, or a hydride beside each metal atom, relaxed, undid that and relaxed again, and kept any form that was over 0.04 eV lower with no O–O or metal–metal bond. A wider search can still find lower ones. A sputtered or ALD film isn't made so, and its structure may differ.", "known_errors": "An initial-state shift can have the wrong sign beside a defect: in our first 450 or so defects, r²SCAN's hole added 0.4 to 1.0 eV at a hydroxyl, and took 0.3 to 1.0 eV from a metal with trapped electrons, 0.2 ± 0.1 from a hydride's metal and 0.1 ± 0.2 from an O beside a vacancy. Beside a charged defect that was alone, with no free carriers, the shifts would be roughly 0.2 eV higher for each positive charge and lower for each negative one, which can be 100% of them, and that isn't added. The few drawn atoms leave the zero of the shifts with a hole unsure by about 0.04 eV, or 8% of a shift of 0.5 eV. In five defects' cells, a cutoff of 600 eV or four k-points moved r²SCAN's shifts by at most 0.01 eV, or 2% of their mean size. Between gases, such shifts were within about 5% of those of PySCF with all electrons, though each metal had only two or three gases. No larger cell was tried, and no second code has repeated a film.", "lab_check": "Against hydroxyls' measured O 1s shifts in eight crystalline hydroxides and oxyhydroxides, r²SCAN's were 14% (0.16 eV) off on average, mostly too small, which passes our bar of 25%. LAK's and HSE06's were 12% off. In amorphous InGaZnO₄, ZnGa₂O₄ and ZnAl₂O₄, seven separations of O 1s from a metal's line, less the same in that metal's own oxide, were 92% (0.23 eV) off in r²SCAN, which misses that bar, though the sources themselves scatter by 0.1 to 0.3 eV. The shifts of metal–metal bonds in GaSe and InSe had the right sign and were 33% too small, but are too few for a test. No shift at a vacancy or a hydride was checked.", "series": "XPS shifts: single H atoms in oxygen vacancies in amorphous In–Ga–Zn oxide (In:Ga:Zn = 10:1:1)", "cell": {"name": "cell 1, site 161", "atoms_with_no_defect": "In60 Ga6 Zn6 O105", "side_Å": 13.34, "film's_density_g/cm³": 6.57}, "charge": "−1", "hydrogen_is": "H on metal", "metals_about_the_vacant_site_in_the_perfect_film": "In3", "atoms_within_4_Å_of_the_defect_or_described_below,_by_their_numbers_in_this_cell,_xyz_in_Å": "the vacant site: 0.42 -0.15 -0.13; H 176: 0.00 0.00 0.00; In 4: -1.33 0.80 -0.95; In 29: 0.60 0.89 1.66; In 27: 0.99 -2.29 -0.53; O 111: 2.22 1.29 0.29; In 7: 2.97 -0.49 -0.71; O 169: -2.57 -0.01 0.64; O 78: -0.25 -0.66 2.75; O 175: -0.52 2.76 -0.56; O 126: -0.70 -2.83 0.78; O 106: -1.01 2.06 2.28; O 114: -0.59 -2.62 -1.96; O 102: 2.48 -0.37 -2.73; In 21: -1.97 -1.72 2.08; O 110: -0.76 1.45 -2.92; O 174: -2.66 -0.41 -2.09; In 6: 1.70 3.36 -0.72; In 32: 1.14 0.99 -3.72; O 122: 1.88 2.14 2.72; O 135: 1.98 2.57 -2.58; In 55: -2.99 1.42 2.25", "about_this_form": ["In r²SCAN this form's highest filled level lies over the conduction edge or within 0.3 eV of it, so in a larger cell the band may take its electrons.", "Its H is bonded as at charge +1, and metals nearby trap the two further electrons. Except in Ga-rich films with no In, such forms nearly always lie over their site's form at +1 in HSE06, even with the Fermi level at the conduction edge."], "atoms": [{"line": "O 1s of atom 111", "is": "the most changed O within 4 Å", "neighbours_(and_how_many_O_each_metal_has)": "Ga at 1.93 Å (5 O), In at 2.16 Å (4 O), In at 2.17 Å (3 O), In at 2.36 Å (6 O)", "from_the_defect_Å": 2.34, "in_the_perfect_film": "Ga at 1.84 Å (4 O), In at 2.08 Å (5 O), In at 2.13 Å (5 O)", "moved_from_there_Å": 1.29, "initial-state_shift_in_r²SCAN_eV": 0.49, "of_which_the_change_from_the_perfect_film_eV": 0.65, "shift_with_the_hole_eV": {"r²SCAN": 0.32, "LAK": 0.27, "HSE06": 0.33}}, {"line": "In 3d of atom 4", "is": "the nearest metal to an H on metal", "neighbours": "O at 2.13, 2.15, 2.16 and 2.17 Å; H at 1.82 Å; nearest metal In at 3.17 Å", "from_the_defect_Å": 1.82, "in_the_perfect_film": "O at 2.06, 2.16, 2.17, 2.17 and 2.18 Å; nearest metal In at 3.22 Å", "moved_from_there_Å": 0.11, "initial-state_shift_in_r²SCAN_eV": 0.55, "of_which_the_change_from_the_perfect_film_eV": 0.43, "shift_with_the_hole_eV": {"r²SCAN": 0.37, "LAK": 0.37, "HSE06": 0.37}}, {"line": "In 3d of atom 27", "is": "a metal with a share of the trapped electrons", "neighbours": "O at 2.14, 2.16, 2.21 and 2.36 Å; nearest metal In at 2.69 Å", "from_the_defect_Å": 2.25, "in_the_perfect_film": "O at 2.09, 2.10, 2.13, 2.25, 2.31 and 2.42 Å; nearest metal In at 3.28 Å", "moved_from_there_Å": 0.31, "s_electrons_gained_in_r²SCAN": 0.17, "initial-state_shift_in_r²SCAN_eV": 0.14, "of_which_the_change_from_the_perfect_film_eV": 0.14, "shift_with_the_hole_eV": {"r²SCAN": -0.38, "LAK": -0.41, "HSE06": -0.44}}, {"line": "In 3d of atom 7", "is": "a metal with a share of the trapped electrons", "neighbours": "O at 2.08, 2.11 and 2.17 Å; nearest metal In at 2.69 Å", "from_the_defect_Å": 2.64, "in_the_perfect_film": "O at 2.08, 2.13, 2.19, 2.20 and 2.21 Å; nearest metal In at 3.10 Å", "moved_from_there_Å": 0.74, "s_electrons_gained_in_r²SCAN": 0.14, "initial-state_shift_in_r²SCAN_eV": 0.33, "of_which_the_change_from_the_perfect_film_eV": 0.16, "shift_with_the_hole_eV": {"r²SCAN": -0.12, "LAK": -0.18, "HSE06": -0.13}}], "other_atoms_within_4_Å": {"columns": "the atom (and its neighbours), its distance from the defect in Å, its initial-state shift in r²SCAN, and the change in that from the perfect film, in eV", "rows": ["In 29 (4 O and 1 H, was 5 O) 1.98 0.42 0.69", "O 169 (In4) 2.65 0.26 0.04", "O 78 (In2Ga) 2.83 0.38 0.23", "O 175 (In4) 2.87 0.21 0.15", "O 126 (In4) 3.02 0.20 0.23", "O 106 (In3) 3.23 -0.10 0.30", "O 114 (In4) 3.24 -0.26 0.07", "O 102 (In3, was In4) 3.33 -0.49 -0.61", "In 21 (6 O) 3.34 -0.13 0.14", "O 110 (In4) 3.35 0.07 -0.06", "O 174 (In4) 3.41 -0.11 0.11", "In 6 (6 O) 3.79 0.26 -0.21", "In 32 (6 O, was 5 O) 3.85 -0.50 -0.57", "O 122 (In2Ga) 3.94 -0.31 0.18", "O 135 (In3) 3.98 -0.66 -0.65", "In 55 (6 O, was 5 O) 4.00 -0.03 0.13"]}, "initial-state_shifts_in_r²SCAN_of_the_cell's_104_O": {"mean_change_from_the_perfect_film_of_the_12_within_4_Å_eV": 0.05, "greatest_eV": {"here": 0.82, "at_the_same_sites_in_the_perfect_film": 0.81}, "number_over_+0.8_eV": {"here": 1, "at_the_same_sites_in_the_perfect_film": 1}}, "rough_addition_to_the_shifts_beside_the_defect_if_it_were_alone,_with_no_background_or_free_carriers,_as_a_point_charge_in_the_film's_calculated_static_permittivity_eV": -0.17, "mean_seconds_for_one_hole_on_16_vCPUs,_with_the_last_two_starting_from_r²SCAN's_orbitals": {"the start in PBEsol": 259, "r²SCAN": 402, "LAK": 494, "HSE06": 2501}, "run_times": ["r²SCAN ground state, with core levels and field gradients, in VASP, 2 runs (177 atoms): 610 to 693 s each on 16 vCPUs (AMD EPYC).", "single points with a core hole in r²SCAN, then LAK, then HSE06, in VASP, 4 runs (177 atoms): 2,252 to 4,421 s each on 16 vCPUs (AMD EPYC, Intel Xeon).", "LAK ground state, with core levels and field gradients, in VASP (177 atoms): 833 s on 16 vCPUs (AMD EPYC).", "HSE06 ground state, with core levels and field gradients, in VASP (177 atoms): 3,103 s on 16 vCPUs (AMD EPYC)."]}